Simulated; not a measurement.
{"formula": "GaTeSe2", "space_group": "P1", "property": "band gap", "method": {"name": "HSE06, without phonons or spin–orbit coupling, but for the values that name the coupling", "program": "dft", "known_error": "In our tests on 150 semiconductors to which it gave 1 to 4 eV, HSE06 missed the measured gap by 0.3 eV on average, and was up to about 1 eV too narrow in ionic ones."}, "notes": ["HSE06's band edges were sought on its k-mesh, at points where the ground state's bands lie at or near their edges, and where its own levels pointed to a narrower gap. So a place that symmetry doesn't fix is usually taken from those bands, and is only rough.", "The change that spin–orbit coupling makes to the gap is from HSE06 made self-consistent with it.", "Coordinates of k are in the reciprocal axes of the conventional cell."], "values": {"band_gap_eV": 1.42, "gap_type": "indirect", "valence_top_at": "near k = (0.41, 0.19, 0.23)", "conduction_bottom_at": "zone-boundary point k = (0, 0.5, 0)", "least_direct_gap_eV": 1.65, "least_direct_gap_at": "zone-boundary point k = (0, 0.5, 0)", "band_gap_with_spin_orbit_eV": 1.41, "least_direct_gap_with_spin_orbit_eV": 1.67}, "structure": {"cell": {"a": 6.495, "b": 6.605, "c": 6.976, "alpha": 67.19, "beta": 74.58, "gamma": 60.29}, "sites": [["Ga", "1a", 0, 0, 0], ["Ga", "1a", 0.359, 0.3657, -0.006], ["Te", "1a", 0.1761, 0.3627, 0.5612], ["Te", "1a", 0.363, 0.6679, 0.5869], ["Se", "1a", -0.0013, 0.6012, 0.1752], ["Se", "1a", 0.3794, 0.0084, 0.9531], ["Se", "1a", 0.6854, 0.3007, 0.1341], ["Se", "1a", 0.9652, 0.032, 0.641]], "relaxed_in": "r²SCAN+rVV10", "starting_structure": "a calculated one from the Alexandria database"}, "ground_state": {"method": "r²SCAN+rVV10", "program": "dft", "energy_above_hull_meV_per_atom": 99, "band_gap_eV": 0.88, "band_gap_with_spin_orbit_eV": 0.88, "magnetic_order": "none"}, "run_times": {"this_property": ["HSE06 single point with band energies, 2 runs (8 atoms, bands at 2 k-points): 18 s (3×3×3 k-mesh) and 39 s (64 k-points) on 16 vCPUs (Intel Xeon).", "HSE06+SOC single point with band energies (8 atoms, 3×3×3 k-mesh, bands at 2 k-points): 5.3 min on 16 vCPUs (Intel Xeon).", "Together these used 99 vCPU-minutes."]}}